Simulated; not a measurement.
{"series": "Ni(C2H5)Cl* + H* → NiCl* + C2H6*, on the clean faces of conductors", "what_changes": "the face", "about": "These values are gathered from the members' own records, and the series may have further members that aren't given here. A pair of members is compared in the methods that have both. The methods disagree on it if two put it in opposite orders, each by more than any stated margin, and it's otherwise too close to tell if one is within that margin. Signs are counted likewise. A percentage is null where the mean size is within the margin. Agreement between methods doesn't show that they're right.", "quantities": [{"quantity": "the reaction's energy, in eV", "methods_and_checks": ["Plane-wave PAW DFT. rev-vdW-DF2 made the structures and vibrations, from starts that learned potentials proposed, and r²SCAN+rVV10, optB88-vdW and RPBE are single points on those structures. optB88-vdW is close kin to rev-vdW-DF2, so their agreement shows little, and RPBE has no dispersion, so it binds large fragments too weakly. A star marks what is adsorbed. Each fragment is alone in its cell on a clean face, where a film that grows is crowded and rough. Energies are electronic, with no zero-point energy unless they say so. Against 9 binding energies of H, O and small molecules on Ru, Rh and Ir, derived from measurements, the mean absolute error was 0.33 eV (29% of the mean size) in rev-vdW-DF2, 0.49 (43%) in r²SCAN+rVV10, 0.33 (29%) in optB88-vdW and 0.29 (25%) in RPBE. In rev-vdW-DF2, all of them were too strong. RPBE's error is mostly that of NH₃ and two alkanes, which it binds too weakly or not at all. In rev-vdW-DF2, 7 differences between them of over 0.2 eV (0.61 on average) were 25% off, and 100% had the right sign. So rev-vdW-DF2 missed our pass mark (0.2 eV and 25%, with differences under 50% off and 85% right in sign). Trends between faces are barely tested. No measured case had a halogen, a precursor or a large ligand, or was on Mo or a compound. In all 26 whole reactions that were checked against tabulated enthalpies (of metal halides, carbonyls and RuO₄), all four methods put the way from the gaseous precursor to the film too far uphill, by a mean 1.6 to 1.9 eV a molecule (47% to 57% of the mean size). Their spread doesn't show this error, and how it's shared among the steps is unknown."], "members": [{"member": "Ni(111)", "rev-vdW-DF2": 0.27, "r²SCAN+rVV10": 0.32, "optB88-vdW": 0.15, "RPBE": -0.18}, {"member": "NiAl(100)", "rev-vdW-DF2": 0.47, "r²SCAN+rVV10": 0.66, "optB88-vdW": 0.48, "RPBE": 0.01}, {"member": "NiAl(110)", "rev-vdW-DF2": -0.19, "r²SCAN+rVV10": 0.04, "optB88-vdW": -0.29, "RPBE": -0.57}, {"member": "Ni₂Al₃(10-11)", "rev-vdW-DF2": 0.08, "r²SCAN+rVV10": 0.21, "optB88-vdW": 0.1, "RPBE": -0.21}], "agreement": {"margin": 0.05, "all methods but RPBE": {"on_each_member's_sign": {"agree": 3, "disagree": 0, "too_close_to_tell": 1}, "on_each_pair's_order": {"agree": 5, "disagree": 0, "too_close_to_tell": 1}}, "all methods": {"on_each_member's_sign": {"agree": 0, "disagree": 2, "too_close_to_tell": 2}, "on_each_pair's_order": {"agree": 5, "disagree": 0, "too_close_to_tell": 1}}, "r²SCAN+rVV10 against rev-vdW-DF2": {"on_each_member's_sign": {"agree": 3, "disagree": 0, "too_close_to_tell": 1}, "on_each_pair's_order": {"agree": 6, "disagree": 0}, "mean_difference": 0.15, "mean_absolute_difference_as_percent_of_the_mean_size": 59.4, "mean_absolute_difference_in_changes_between_members_as_percent_of_their_mean_size": 27.6}, "optB88-vdW against rev-vdW-DF2": {"on_each_member's_sign": {"agree": 4, "disagree": 0}, "on_each_pair's_order": {"agree": 5, "disagree": 0, "too_close_to_tell": 1}, "mean_difference": -0.0475, "mean_absolute_difference_as_percent_of_the_mean_size": 24.8, "mean_absolute_difference_in_changes_between_members_as_percent_of_their_mean_size": 24.4}, "RPBE against rev-vdW-DF2": {"on_each_member's_sign": {"agree": 1, "disagree": 2, "too_close_to_tell": 1}, "on_each_pair's_order": {"agree": 5, "disagree": 0, "too_close_to_tell": 1}, "mean_difference": -0.395, "mean_absolute_difference_as_percent_of_the_mean_size": 156.4, "mean_absolute_difference_in_changes_between_members_as_percent_of_their_mean_size": 26.7}}}, {"quantity": "the barrier, as the rise from the reactants to the highest of them, the top and the products, in eV", "methods_and_checks": ["Plane-wave PAW DFT. rev-vdW-DF2 made the structures and vibrations, from starts that learned potentials proposed, and r²SCAN+rVV10, optB88-vdW and RPBE are single points on those structures. optB88-vdW is close kin to rev-vdW-DF2, so their agreement shows little, and RPBE has no dispersion, so it binds large fragments too weakly. A star marks what is adsorbed. Each fragment is alone in its cell on a clean face, where a film that grows is crowded and rough. Energies are electronic, with no zero-point energy unless they say so. Against 15 barriers of small molecules on Ru, Rh, Ir and NiAl, derived from measurements (three are those of functionals that match molecular beams, one of them RPBE), the mean absolute error was 0.41 eV (46% of the mean size) in rev-vdW-DF2, 0.50 (55%) in r²SCAN+rVV10, 0.35 (39%) in optB88-vdW and 0.16 (18%) in RPBE. On average rev-vdW-DF2 put the 7 from the gas 0.56 eV (77%) too low, the 5 splittings on the surface 0.29 eV (31%) too low and the 3 recombinations 0.28 eV (22%) too high. In rev-vdW-DF2, 29 differences between them of over 0.2 eV (0.87 on average) were 58% off, and 86% had the right sign. So rev-vdW-DF2 missed our pass mark (0.2 eV and 25%, with differences under 50% off and 85% right in sign). RPBE met it. Trends between faces are barely tested. No measured case had a halogen, a precursor or a large ligand, or was on Mo or a silicide. In all 26 whole reactions that were checked against tabulated enthalpies (of metal halides, carbonyls and RuO₄), all four methods put the way from the gaseous precursor to the film too far uphill, by a mean 1.6 to 1.9 eV a molecule (47% to 57% of the mean size). Their spread doesn't show this error, and how it's shared among the steps is unknown."], "members": [{"member": "Ni(111)", "rev-vdW-DF2": 0.5, "r²SCAN+rVV10": 0.56, "optB88-vdW": 0.47, "RPBE": 0.28}, {"member": "NiAl(100)", "rev-vdW-DF2": 1.01, "r²SCAN+rVV10": 1.04, "optB88-vdW": 1.09, "RPBE": 0.88}, {"member": "NiAl(110)", "rev-vdW-DF2": 0.33, "r²SCAN+rVV10": 0.4, "optB88-vdW": 0.35, "RPBE": 0.29}, {"member": "Ni₂Al₃(10-11)", "rev-vdW-DF2": 0.95, "r²SCAN+rVV10": 0.99, "optB88-vdW": 1.04, "RPBE": 0.87}], "agreement": {"margin": 0.05, "all methods but RPBE": {"on_each_member's_sign": {"agree": 4, "disagree": 0}, "on_each_pair's_order": {"agree": 5, "disagree": 0, "too_close_to_tell": 1}}, "all methods": {"on_each_member's_sign": {"agree": 4, "disagree": 0}, "on_each_pair's_order": {"agree": 4, "disagree": 0, "too_close_to_tell": 2}}, "r²SCAN+rVV10 against rev-vdW-DF2": {"on_each_member's_sign": {"agree": 4, "disagree": 0}, "on_each_pair's_order": {"agree": 5, "disagree": 0, "too_close_to_tell": 1}, "mean_difference": 0.05, "mean_absolute_difference_as_percent_of_the_mean_size": 7.2, "mean_absolute_difference_in_changes_between_members_as_percent_of_their_mean_size": 5.6}, "optB88-vdW against rev-vdW-DF2": {"on_each_member's_sign": {"agree": 4, "disagree": 0}, "on_each_pair's_order": {"agree": 5, "disagree": 0, "too_close_to_tell": 1}, "mean_difference": 0.04, "mean_absolute_difference_as_percent_of_the_mean_size": 7.9, "mean_absolute_difference_in_changes_between_members_as_percent_of_their_mean_size": 16.9}, "RPBE against rev-vdW-DF2": {"on_each_member's_sign": {"agree": 4, "disagree": 0}, "on_each_pair's_order": {"agree": 4, "disagree": 0, "too_close_to_tell": 2}, "mean_difference": -0.117, "mean_absolute_difference_as_percent_of_the_mean_size": 16.8, "mean_absolute_difference_in_changes_between_members_as_percent_of_their_mean_size": 23.7}}}]}